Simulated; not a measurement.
{"formula": "Li2MnV(P2O7)2", "space_group": "P1", "property": "effective masses", "method": {"name": "r²SCAN+U without spin–orbit coupling or phonons, as the bare bands' conductivity masses, averaged over each edge's carriers at 300 K", "program": "The DFT code and BoltzTraP2 26.3.1"}, "notes": ["A carrier's mass is the harmonic mean over directions.", "The distance to the next band is the least at one k-point, among the states within 0.1 eV of the edge.", "A density-of-states mass is that of one band with both spins which would hold as many carriers.", "The moments are held in their order, which a real crystal may have lost at 300 K. Another order, even of nearly the same energy, can halve or double a heavy mass.", "Values are capped at 50 mₑ. A heavier mass is only rough, and the interpolation's noise can make it far too light.", "These masses can depend strongly on the U, and with the same U two codes differed by a quarter in one of our tests. Real carriers in such a crystal may hop as small polarons, which are left out.", "Coordinates of k are in the reciprocal axes of the conventional cell.", "The remaining notes are on the crystal's structure and ground state.", "In our tests on oxides, the gap in r²SCAN with a U missed measured ones by 0.5 eV on average, and was about as often too wide as too narrow.", "r²SCAN+U can choose the wrong magnetic order, or give one to a crystal that really has none."], "caution": "Some of these results are doubtful; see the notes after them.", "values": {"electron_mass_mₑ": 36, "electron_masses_by_direction_mₑ": {"at 5° from [11−1]": 19, "at 31° from the normal to the bc plane": 32, "at 17° from [011]": "over 50"}, "electron_density_of_states_mass_mₑ": 12, "effective_density_of_conduction_states_at_300_K_per_cm3": 1.1e+21, "conduction_bottom_at": "zone-boundary point k = (0, 0.5, 0)", "distance_to_the_next_conduction_band_of_its_spin_eV": 1.14, "distance_to_the_conduction_bottom_of_the_other_spin_eV": 2.26, "hole_mass_mₑ": 9.8, "hole_masses_by_direction_mₑ": {"at 16° from a": 4.6, "at 12° from [1−11]": 13, "at 25° from [1−1−1]": "over 50"}, "hole_density_of_states_mass_mₑ": 5.4, "effective_density_of_valence_states_at_300_K_per_cm3": 3.2e+20, "valence_top_at": "zone-boundary point k = (0.5, 0.5, 0.5)", "distance_to_the_next_valence_band_of_its_spin_eV": 0.16, "distance_to_the_valence_top_of_the_other_spin_eV": 1.66}, "structure": {"cell": {"a": 4.776, "b": 7.018, "c": 8.176, "alpha": 88.24, "beta": 89.44, "gamma": 70.86}, "sites": [["Li", "1a", 0, 0, 0], ["Li", "1a", 0.3483, 0.6537, 0.5042], ["Mn", "1a", 0.9612, 0.0571, 0.6407], ["V", "1a", 0.3888, 0.602, 0.1414], ["P", "1a", 0.385, 0.2375, 0.4277], ["P", "1a", 0.5794, 0.8072, 0.8176], ["P", "1a", 0.7728, 0.8446, 0.323], ["P", "1a", 0.9665, 0.4156, 0.93], ["O", "1a", 0.0464, 0.2145, 0.8498], ["O", "1a", 0.105, 0.187, 0.4679], ["O", "1a", 0.2282, 0.4841, 0.9654], ["O", "1a", 0.3107, 0.4402, 0.3404], ["O", "1a", 0.3647, 0.855, 0.6734], ["O", "1a", 0.4244, 0.8237, 0.9816], ["O", "1a", 0.5604, 0.7235, 0.3187], ["O", "1a", 0.574, 0.0781, 0.2988], ["O", "1a", 0.5694, 0.2284, 0.5809], ["O", "1a", 0.7689, 0.5756, 0.7939], ["O", "1a", 0.7784, 0.42, 0.0829], ["O", "1a", 0.7918, 0.9296, 0.8151], ["O", "1a", 0.9315, 0.819, 0.4846], ["O", "1a", 0.9824, 0.8104, 0.1768]], "relaxed_in": "r²SCAN+U (U = 1.7 eV on Mn and 1 eV on V)", "starting_structure": "a calculated one from the Materials Project"}, "ground_state": {"method": "r²SCAN+U", "program": "dft", "energy_above_hull_meV_per_atom": 2, "magnetic_order": "ferromagnetic", "kind_of_order_is_decided_in_this_method": false}, "notes_on_the_results": {"notes": ["Electrons, whose edge lies at the zone-boundary point k = (0, 0.5, 0): 19.3 mₑ at 5° from [11−1], 31.9 at 31° from the normal to the bc plane and 1900 at 17° from [011], with a harmonic mean of 35.9. Their density-of-states mass, that of one band with both spins which would hold as many carriers as all their valleys do, is 12.5 mₑ. At the edge's own wavevector, the next band of its spin lies 1.18 eV higher. Among the states within 0.1 eV of the edge, that vertical distance falls to about 1.14 eV. The other spin's edge lies about 2.26 eV higher.", "Holes, whose edge lies at the zone-boundary point k = (0.5, 0.5, 0.5): 4.62 mₑ at 16° from a, 13.0 at 12° from [1−11] and 78 at 25° from [1−1−1], with a harmonic mean of 9.81. Their density-of-states mass, that of one band with both spins which would hold as many carriers as all their valleys do, is 5.41 mₑ. At the edge's own wavevector, the next band of its spin lies 0.31 eV lower. Among the states within 0.1 eV of the edge, that vertical distance falls to about 0.16 eV. The other spin's edge lies about 1.66 eV lower.", "HSE06 puts the conduction bottom at zone-boundary point k = (0, 0, 0.5), so the electrons' masses may differ from these.", "The gap of these bands, 0.60 eV, is well under HSE06's, 2.11, but HSE06 can overstate the gaps of such compounds, so either may be the nearer.", "The real crystal may be a metal, without these band edges.", "The remaining notes are on the crystal's structure and ground state.", "The magnetic order is undecided, since the lowest states are too close to rank with confidence."], "on_the_method": {"known_error": "We have no test on magnets or on bands as narrow as its electrons' and holes', whose masses depend strongly on the functional and the U, and whose real carriers often hop as small polarons."}}, "run_times": {"this_property": ["r²SCAN+U single point with band energies, 4 runs (22 atoms, 192 k-points, spin-polarised): from 58 s (bands at 110 k-points) to 3.2 min (bands at 320 k-points) on 16 vCPUs (Intel Xeon), summing to 8.8 min.", "BoltzTraP2, band interpolation and Boltzmann transport (22 atoms, 3 bands, 327 irreducible k-points): 3 s on 4 vCPUs (AMD EPYC).", "Together these used 2.3 vCPU-hours."]}}